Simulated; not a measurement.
{"formula": "Ca4Te3S", "space_group": "P2/c", "property": "infrared spectrum", "method": {"name": "r²SCAN+rVV10, from the harmonic vibrations at Γ and the Born charges, with the response to a field in r²SCAN", "program": "dft", "known_error": "In our tests of r²SCAN on 200 measured infrared and Raman lines of 41 crystals, half of the frequencies were within 1.6% and nine in ten within 7%, soft ones worst, but no intensity was compared with a measurement."}, "notes": ["By symmetry, the optical modes are 10Ag + 14Bg, seen in Raman spectra alone; and 9Au + 12Bu, seen in infrared spectra alone.", "Only a few kinds of bond are examined in naming a mode's motion, so it may also stretch others.", "The lines are at their harmonic, transverse frequencies. Stability away from Γ wasn't calculated. Intensities are areas, averaged over directions and for a mole of the formula as it's written. A relative one has the largest as 100, and is null where symmetry forbids the line. Brackets give the direction of the field that is absorbed. Only the main shares of the kinetic energy are given.", "The values leave out spin–orbit coupling.", "The remaining notes are on the crystal's structure and ground state.", "The gap in r²SCAN+rVV10 is typically 20 to 30% too narrow, by our tests.", "With spin–orbit coupling a gap in r²SCAN+rVV10 is usually too narrow, so it needn't be nearer the real one than the gap without."], "structure": {"cell": {"a": 7.588, "b": 8.762, "c": 7.561, "beta": 109.51}, "sites": [["Ca", "4g", 0.2569, 0.1373, 0.0126], ["Ca", "4g", 0.2701, 0.3855, 0.4957], ["Te", "2e", 0, 0.1262, 0.25], ["Te", "2e", 0, 0.6234, 0.25], ["Te", "2f", 0.5, 0.8733, 0.25], ["S", "2f", 0.5, 0.3797, 0.25]], "relaxed_in": "r²SCAN+rVV10", "starting_structure": "a calculated one from the Alexandria database"}, "values": {"infrared_active_lines": 21, "strongest_line_cm-1": 201, "its_intensity_km_per_mol": 539, "total_intensity_km_per_mol": 2606, "highest_polar_longitudinal_frequency_cm-1": 265, "lines": [{"frequency_cm-1": 63, "symmetry": "Bg", "relative_intensity": null, "raman_active": true, "kinetic_energy": "Te 78%, Ca 21%"}, {"frequency_cm-1": 64, "symmetry": "Ag", "relative_intensity": null, "raman_active": true, "kinetic_energy": "Te 78%, Ca 21%"}, {"frequency_cm-1": 70, "symmetry": "Bg", "relative_intensity": null, "raman_active": true, "kinetic_energy": "Te 80%, Ca 19%"}, {"frequency_cm-1": 72, "symmetry": "Bu (⊥ b)", "relative_intensity": 0, "raman_active": false, "kinetic_energy": "Te 80%, Ca 19%"}, {"frequency_cm-1": 80, "symmetry": "Bu (⊥ b)", "relative_intensity": 0, "raman_active": false, "kinetic_energy": "Te 83%, Ca 17%"}, {"frequency_cm-1": 81, "symmetry": "Au (∥ b)", "relative_intensity": 0, "raman_active": false, "kinetic_energy": "Te 82%, Ca 18%"}, {"frequency_cm-1": 81, "symmetry": "Bg", "relative_intensity": null, "raman_active": true, "kinetic_energy": "Te 83%, Ca 16%"}, {"frequency_cm-1": 82, "symmetry": "Ag", "relative_intensity": null, "raman_active": true, "kinetic_energy": "Te 84%, Ca 16%"}, {"frequency_cm-1": 87, "symmetry": "Bg", "relative_intensity": null, "raman_active": true, "kinetic_energy": "Te 88%"}, {"frequency_cm-1": 104, "symmetry": "Bu (⊥ b)", "relative_intensity": 1, "raman_active": false, "kinetic_energy": "Te 89%"}, {"frequency_cm-1": 104, "symmetry": "Bg", "relative_intensity": null, "raman_active": true, "kinetic_energy": "Te 86%"}, {"frequency_cm-1": 107, "symmetry": "Au (∥ b)", "relative_intensity": 2, "raman_active": false, "kinetic_energy": "Te 85%"}, {"frequency_cm-1": 108, "symmetry": "Bg", "relative_intensity": null, "raman_active": true, "kinetic_energy": "Te 51%, Ca 47%"}, {"frequency_cm-1": 110, "symmetry": "Bu (⊥ b)", "relative_intensity": 7, "raman_active": false, "kinetic_energy": "Te 77%, Ca 20%"}, {"frequency_cm-1": 110, "symmetry": "Ag", "relative_intensity": null, "raman_active": true, "kinetic_energy": "Te 90%"}, {"frequency_cm-1": 116, "symmetry": "Bu (⊥ b)", "relative_intensity": 4, "raman_active": false, "kinetic_energy": "Ca 85%"}, {"frequency_cm-1": 119, "symmetry": "Bu (⊥ b)", "relative_intensity": 24, "raman_active": false, "kinetic_energy": "Ca 55%, Te 30%"}, {"frequency_cm-1": 121, "symmetry": "Bg", "relative_intensity": null, "raman_active": true, "kinetic_energy": "Te 56%, Ca 43%"}, {"frequency_cm-1": 131, "symmetry": "Ag", "relative_intensity": null, "raman_active": true, "kinetic_energy": "Ca 97%"}, {"frequency_cm-1": 131, "symmetry": "Au (∥ b)", "relative_intensity": 18, "raman_active": false, "kinetic_energy": "Ca 86%"}, {"frequency_cm-1": 133, "symmetry": "Au (∥ b)", "relative_intensity": 21, "raman_active": false, "kinetic_energy": "Ca 65%, Te 30%", "motion": "stretches Ca–Te"}, {"frequency_cm-1": 137, "symmetry": "Bu (⊥ b)", "relative_intensity": 32, "raman_active": false, "kinetic_energy": "Ca 51%, Te 47%", "motion": "stretches Ca–Te"}, {"frequency_cm-1": 141, "symmetry": "Bg", "relative_intensity": null, "raman_active": true, "kinetic_energy": "Ca 78%, Te 15%"}, {"frequency_cm-1": 142, "symmetry": "Ag", "relative_intensity": null, "raman_active": true, "kinetic_energy": "Ca 77%, Te 20%", "motion": "stretches Ca–Te"}, {"frequency_cm-1": 154, "symmetry": "Bg", "relative_intensity": null, "raman_active": true, "kinetic_energy": "Ca 85%", "motion": "stretches Ca–Te"}, {"frequency_cm-1": 170, "symmetry": "Bu (⊥ b)", "relative_intensity": 20, "raman_active": false, "kinetic_energy": "Ca 87%", "motion": "stretches Ca–Te"}, {"frequency_cm-1": 171, "symmetry": "Bg", "relative_intensity": null, "raman_active": true, "kinetic_energy": "Ca 84%", "motion": "stretches Ca–Te"}, {"frequency_cm-1": 171, "symmetry": "Au (∥ b)", "relative_intensity": 36, "raman_active": false, "kinetic_energy": "S 60%, Ca 37%", "motion": "stretches Ca–S"}, {"frequency_cm-1": 176, "symmetry": "Bu (⊥ b)", "relative_intensity": 39, "raman_active": false, "kinetic_energy": "S 63%, Ca 32%", "motion": "stretches Ca–S"}, {"frequency_cm-1": 177, "symmetry": "Ag", "relative_intensity": null, "raman_active": true, "kinetic_energy": "S 77%, Ca 22%", "motion": "stretches Ca–S"}, {"frequency_cm-1": 180, "symmetry": "Bg", "relative_intensity": null, "raman_active": true, "kinetic_energy": "S 77%, Ca 22%", "motion": "stretches Ca–S"}, {"frequency_cm-1": 182, "symmetry": "Ag", "relative_intensity": null, "raman_active": true, "kinetic_energy": "Ca 96%", "motion": "stretches Ca–Te"}, {"frequency_cm-1": 183, "symmetry": "Au (∥ b)", "relative_intensity": 3, "raman_active": false, "kinetic_energy": "Ca 94%", "motion": "stretches Ca–Te"}, {"frequency_cm-1": 191, "symmetry": "Bu (⊥ b)", "relative_intensity": 22, "raman_active": false, "kinetic_energy": "S 73%, Ca 19%", "motion": "stretches Ca–S"}, {"frequency_cm-1": 196, "symmetry": "Bg", "relative_intensity": null, "raman_active": true, "kinetic_energy": "S 81%", "motion": "stretches Ca–S"}, {"frequency_cm-1": 199, "symmetry": "Au (∥ b)", "relative_intensity": 43, "raman_active": false, "kinetic_energy": "Ca 82%, Te 18%", "motion": "stretches Ca–Te"}, {"frequency_cm-1": 201, "symmetry": "Ag", "relative_intensity": null, "raman_active": true, "kinetic_energy": "Ca 79%, Te 20%", "motion": "stretches Ca–Te"}, {"frequency_cm-1": 201, "symmetry": "Bu (⊥ b)", "relative_intensity": 100, "raman_active": false, "kinetic_energy": "Ca 72%, Te 17%", "motion": "stretches Ca–Te"}, {"frequency_cm-1": 202, "symmetry": "Bg", "relative_intensity": null, "raman_active": true, "kinetic_energy": "Ca 78%, Te 19%", "motion": "stretches Ca–Te"}, {"frequency_cm-1": 205, "symmetry": "Bu (⊥ b)", "relative_intensity": 73, "raman_active": false, "kinetic_energy": "Ca 79%, Te 16%", "motion": "stretches Ca–Te"}, {"frequency_cm-1": 206, "symmetry": "Bg", "relative_intensity": null, "raman_active": true, "kinetic_energy": "Ca 71%, Te 17%", "motion": "stretches Ca–Te"}, {"frequency_cm-1": 213, "symmetry": "Ag", "relative_intensity": null, "raman_active": true, "kinetic_energy": "Ca 87%"}, {"frequency_cm-1": 217, "symmetry": "Au (∥ b)", "relative_intensity": 34, "raman_active": false, "kinetic_energy": "Ca 80%, S 18%"}, {"frequency_cm-1": 244, "symmetry": "Ag", "relative_intensity": null, "raman_active": true, "kinetic_energy": "Ca 99%", "motion": "stretches Ca–Te"}, {"frequency_cm-1": 244, "symmetry": "Au (∥ b)", "relative_intensity": 3, "raman_active": false, "kinetic_energy": "Ca 99%", "motion": "stretches Ca–Te"}]}, "ground_state": {"method": "r²SCAN+rVV10", "program": "dft", "energy_above_hull_meV_per_atom": 45, "magnetic_order": "none"}, "notes_on_the_results": {"notes": ["The Born charges, as means over directions and each element's atoms, are 2.36 for Ca, −2.27 for Te and −2.62 for S."]}, "run_times": {"this_property": ["r²SCAN+rVV10 finite-difference Γ-point phonons with their ground state (16 atoms, 36 k-points): 5.1 min on 16 vCPUs (Intel Xeon).", "r²SCAN DFPT permittivity and Born charges with their ground state (16 atoms, 36 k-points, further k-points of its own for the field's response): 1.9 min on 16 vCPUs (Intel Xeon).", "Together these used 1.9 vCPU-hours."]}}